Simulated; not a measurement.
{"formula": "VSe2", "space_group": "P6_3/mmc", "property": "magnetic ground state among collinear orders", "method": {"name": "r²SCAN+rVV10", "program": "dft", "known_error": "On insulators without a U in our tests, it told rightly whether a magnet has a net moment or is an antiferromagnet in 124 of 135, missed measured ordered moments by 0.4 μB on average, and gave an order to 9 of 22 that really have none. Its competing phases and elements may have used one too. Put on one zero, their energies agreed within 0.13 meV per atom in nine of ten, but about one magnetic run in fifty ended in another state."}, "notes": ["The moments are spins alone, and a site's is that within a sphere whose radius is about 0.4 of its atom's shortest bond.", "Without a U, the gap in r²SCAN+rVV10 of a compound with moments on an open d shell can be several times too narrow."], "caution": "Some of these results are doubtful; see the notes after them.", "structure": {"cell": {"a": 3.338, "c": 12.753}, "sites": [["V", "2b", 0, 0, 0.25], ["Se", "4f", "1/3", "2/3", 0.1261]], "relaxed_in": "r²SCAN+rVV10", "starting_structure": "a calculated one from the Open Quantum Materials Database"}, "values": {"magnetic_order": "antiferromagnetic", "kind_of_order_is_decided_in_this_method": true, "net_moment_μB_per_formula_unit": 0.0, "site_moments_μB": {"V": [1.05, -1.05], "Se": [0.09, -0.09]}, "list_of_orders": [{"order": "the ground state's order (spins opposed in none of the V–V pairs at 3.34 Å and all at 6.38 Å)", "energy_meV_per_magnetic_atom": -2.4}, {"order": "spins opposed in none of the V–V pairs at 3.34 Å and half at 6.38 Å", "energy_meV_per_magnetic_atom": -1.4}, {"order": "parallel spins", "energy_meV_per_magnetic_atom": 0}, {"order": "spins opposed in 1/3 of the V–V pairs at 3.34 Å and none at 6.38 Å (0.4 to 1.1 μB on V)", "energy_meV_per_magnetic_atom": 49}]}, "ground_state": {"method": "r²SCAN+rVV10", "program": "dft", "energy_above_hull_meV_per_atom": 6}, "notes_on_the_results": {"notes": ["By their coarse meshes of k-points, the list's energies can be several meV off.", "Spins are parallel out to 5.78 Å, and opposed in all of the V–V pairs at 6.38 Å and in none at 6.68 Å. The spins form alternating (001) layers, 6.4 Å apart.", "This is the lowest state found from ten collinear starts. The list's distances and energies, per V, are from rougher runs with fewer k-points, on the structure relaxed from parallel spins. With the two compared states relaxed and with the full k-points, this state lies 2.2 meV per V below parallel spins. The list leaves out further states, from +116 up."]}}